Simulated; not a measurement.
{"formula": "NiPtNbO6", "space_group": "P4_2nm", "property": "magnetic ground state among collinear orders", "method": {"name": "r²SCAN+U (U = 2.4 eV on Ni)", "program": "dft", "known_error": "On oxides and halides with a U in our tests, it told rightly whether a magnet has a net moment or is an antiferromagnet in 158 of 184, missed measured ordered moments by 0.3 μB on average, and gave an order to 10 of 11 that really have none. Its competing phases and elements may have used any of our builds. Put on one zero, their energies agreed within 0.13 meV per atom in nine of ten, but about one magnetic run in fifty ended in another state."}, "notes": ["The moments are spins alone, and a site's is that within a sphere whose radius is about 0.4 of its atom's shortest bond.", "A label such as O1 counts that element's sites, in the structure's order.", "The values with spin–orbit coupling rest on a further run, with no atom moved and the spins started along c. All the others leave it out.", "Moments that are too large can reverse the polarisation's sign, as they do in iron."], "caution": "Some of these results are doubtful; see the notes after them.", "values": {"magnetic_order": "ferromagnetic", "kind_of_order_is_decided_in_this_method": false, "net_moment_μB_per_formula_unit": 2.97, "magnetisation_T": 0.35, "site_moments_μB": {"Ni": 1.73, "Pt": 0.27, "O1": 0.13, "O2": 0.18, "O3": 0.11}, "spin_polarisation_at_fermi_level_percent": -42, "with_spin_orbit": {"sizes_of_spin_moments_μB": {"Ni": 1.71, "Pt": 0.19, "O": 0.11}, "net_spin_moment_μB_per_formula_unit": 2.67}, "without_it_on_the_same_k_points": {"sizes_of_spin_moments_μB": {"Ni": 1.73, "Pt": 0.26, "O": 0.14}, "net_spin_moment_μB_per_formula_unit": 2.97}, "list_of_orders": [{"order": "parallel spins", "energy_meV_per_magnetic_atom": 0}, {"order": "parallel spins with the moments on Pt reversed", "energy_meV_per_magnetic_atom": 10.2}, {"order": "spins opposed in none of the Ni–Ni pairs at 4.66 Å and all at 5.64 Å", "energy_meV_per_magnetic_atom": 11.7}, {"order": "spins opposed in none of the Ni–Ni pairs at 4.66 Å and half at 5.64 Å", "energy_meV_per_magnetic_atom": 16.1}, {"order": "spins opposed in all of the Ni–Ni pairs at 4.66 Å and half at 5.64 Å", "energy_meV_per_magnetic_atom": 17.3}]}, "structure": {"cell": {"a": 4.657, "c": 9.166}, "sites": [["Ni", "2a", 0, 0, 0], ["Pt", "2a", 0, 0, 0.3338], ["Nb", "2a", 0, 0, 0.673], ["O", "4c", 0.1902, 0.1902, 0.5024], ["O", "4c", 0.1948, 0.1948, 0.1706], ["O", "4c", 0.2038, 0.2038, 0.8273]], "relaxed_in": "r²SCAN+U (U = 2.4 eV on Ni)", "starting_structure": "a calculated one from the Alexandria database"}, "ground_state": {"method": "r²SCAN+U", "program": "dft", "energy_above_hull_meV_per_atom": 61}, "notes_on_the_results": {"notes": ["By their coarse meshes of k-points, the list's energies can be several meV off.", "The polarisation is averaged over about 0.1 eV, and is negative since it favours the minority spin.", "The magnetic order is undecided, since the lowest states are too close to rank with confidence. One of them has opposed spins and no net moment, and the values are for another.", "This is the lowest state found from 14 collinear starts. The list's distances and energies, per Ni, are from rougher runs with fewer k-points, on the structure relaxed from parallel spins. With the two compared states relaxed and with the full k-points, the best other state (spins opposed in half of the pairs at 4.66 Å and half at 5.64 Å) lies 1.6 meV per Ni higher. The list leaves out further states, from +20 up.", "The electrons with a U may settle in several states, and this is the lowest that a search found in this cell.", "The majority spin has a gap of 1.69 eV, with the Fermi level within 0.05 eV of its lower edge.", "The crystal comes out as a metal with its U, which suits insulators: a U favours moments, and an order of charges or orbitals that would open a gap can be missed.", "Spin–orbit coupling takes the ground state's density of states at the Fermi level from 0.30 to 0.43 per eV per atom."]}}